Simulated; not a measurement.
{"series": "Ions by the loss of X from TiCpX3, in the gas", "what_changes": "the ligand X", "about": "These values are gathered from the members' own records, and the series may have further members that aren't given here. A pair of members is compared in the methods that have both. The methods disagree on it if two put it in opposite orders, each by more than any stated margin, and it's otherwise too close to tell if one is within that margin. Signs are counted likewise. A percentage is null where the mean size is within the margin. Agreement between methods doesn't show that they're right.", "quantities": [{"quantity": "the threshold at 0 K of dissociative attachment, with the electron on what is lost, in eV", "methods_and_checks": ["A threshold is the least energy that an electron has to bring for the parts at rest, with no barrier or resonance calculated, and a negative one means that the step gives out energy. Single points in PySCF, in a triple-zeta basis with diffuse functions (quadruple zeta for CCSD(T)), on ωB97X-D3(BJ) structures, with a shared spin–orbit shift and, unless the value is vertical, zero-point energy. A member may never have been made. Each ion has the lowest form that any start reached. Other isomers weren't searched for, and may lie lower. Thresholds of attachment aren't checked against measurements."], "members": [{"member": "e⁻ + TiCpH3 → TiCpH2 + H⁻ (X = H)", "ωB97M-V": 1.52, "PBE0-D3(BJ)": 1.66, "r²SCAN-D4": 1.81, "B2GP-PLYP-D3(BJ)": 1.89, "CCSD(T)": 1.76}, {"member": "e⁻ + TiCpMe3 → TiCpMe2 + CH3⁻ (X = Me)", "ωB97M-V": 2.23, "PBE0-D3(BJ)": 2.36, "r²SCAN-D4": 2.51, "B2GP-PLYP-D3(BJ)": 2.52}, {"member": "e⁻ + TiCpF3 → TiCpF2 + F⁻ (X = F)", "ωB97M-V": 1.83, "PBE0-D3(BJ)": 1.96, "r²SCAN-D4": 2.33, "B2GP-PLYP-D3(BJ)": 2.02}, {"member": "e⁻ + TiCpCl3 → TiCpCl2 + Cl⁻ (X = Cl)", "ωB97M-V": -0.19, "PBE0-D3(BJ)": 0.03, "r²SCAN-D4": 0.29, "B2GP-PLYP-D3(BJ)": 0.33}, {"member": "e⁻ + TiCpBr3 → TiCpBr2 + Br⁻ (X = Br)", "ωB97M-V": -0.6, "PBE0-D3(BJ)": -0.35, "r²SCAN-D4": -0.11, "B2GP-PLYP-D3(BJ)": 0.08}, {"member": "e⁻ + TiCp(NH2)3 → TiCp(NH2)2 + NH2⁻ (X = NH2, amido)", "ωB97M-V": 2.34, "PBE0-D3(BJ)": 2.51, "r²SCAN-D4": 2.71, "B2GP-PLYP-D3(BJ)": 2.67}, {"member": "e⁻ + TiCp(NMe2)3 → TiCp(NMe2)2 + NMe2⁻ (X = NMe2, dimethylamido)", "ωB97M-V": 2.14, "PBE0-D3(BJ)": 2.22, "r²SCAN-D4": 2.36, "B2GP-PLYP-D3(BJ)": 2.62}, {"member": "e⁻ + TiCp(OH)3 → TiCp(OH)2 + OH⁻ (X = OH, hydroxo)", "ωB97M-V": 2.13, "PBE0-D3(BJ)": 2.28, "r²SCAN-D4": 2.56, "B2GP-PLYP-D3(BJ)": 2.37}, {"member": "e⁻ + TiCp(OMe)3 → TiCp(OMe)2 + OCH3⁻ (X = OMe, methoxo)", "ωB97M-V": 1.89, "PBE0-D3(BJ)": 1.98, "r²SCAN-D4": 2.25, "B2GP-PLYP-D3(BJ)": 2.25}], "agreement": {"margin": 0.05, "all methods": {"on_each_member's_sign": {"agree": 7, "disagree": 2}, "on_each_pair's_order": {"agree": 30, "disagree": 3, "too_close_to_tell": 3}}, "PBE0-D3(BJ) against ωB97M-V": {"on_each_member's_sign": {"agree": 8, "disagree": 0, "too_close_to_tell": 1}, "on_each_pair's_order": {"agree": 34, "disagree": 0, "too_close_to_tell": 2}, "mean_difference": 0.151, "mean_absolute_difference_as_percent_of_the_mean_size": 9.1, "mean_absolute_difference_in_changes_between_members_as_percent_of_their_mean_size": 5.7}, "r²SCAN-D4 against ωB97M-V": {"on_each_member's_sign": {"agree": 8, "disagree": 1}, "on_each_pair's_order": {"agree": 32, "disagree": 1, "too_close_to_tell": 3}, "mean_difference": 0.38, "mean_absolute_difference_as_percent_of_the_mean_size": 23.0, "mean_absolute_difference_in_changes_between_members_as_percent_of_their_mean_size": 10.7}, "B2GP-PLYP-D3(BJ) against ωB97M-V": {"on_each_member's_sign": {"agree": 7, "disagree": 2}, "on_each_pair's_order": {"agree": 33, "disagree": 1, "too_close_to_tell": 2}, "mean_difference": 0.384, "mean_absolute_difference_as_percent_of_the_mean_size": 23.3, "mean_absolute_difference_in_changes_between_members_as_percent_of_their_mean_size": 15.7}}}, {"quantity": "the threshold at 0 K of dissociative ionisation, in eV", "methods_and_checks": ["A threshold is the least energy that an electron has to bring for the parts at rest, with no barrier or resonance calculated, and a negative one means that the step gives out energy. Single points in PySCF, in a triple-zeta basis with diffuse functions (quadruple zeta for CCSD(T)), on ωB97X-D3(BJ) structures, with a shared spin–orbit shift and, unless the value is vertical, zero-point energy. A member may never have been made. Each ion has the lowest form that any start reached. Other isomers weren't searched for, and may lie lower. The check that follows covers only the members that are marked as within it. On 16 measured thresholds of dissociative ionisation (of halomethanes, three hydrides and three carbonyls), ωB97M-V is off by a mean of 0.25 eV (2.1%), which passes the limit of 3% that was set beforehand, as do its trends."], "members": [{"member": "e⁻ + TiCpH3 → TiCpH2⁺ (rearranged) + H + 2 e⁻ (X = H)", "note": "TiCpH2⁺ has 1 new H–H contact at a bonding distance (0.78 Å). So this value isn't comparable with an intact ion's.", "ωB97M-V": 8.64, "PBE0-D3(BJ)": 8.49, "r²SCAN-D4": 8.81, "B2GP-PLYP-D3(BJ)": 8.73, "CCSD(T)": 8.99}, {"member": "e⁻ + TiCpMe3 → TiCpMe2⁺ + CH3 + 2 e⁻ (X = Me)", "ωB97M-V": 9.05, "PBE0-D3(BJ)": 8.91, "r²SCAN-D4": 8.83, "B2GP-PLYP-D3(BJ)": 8.97}, {"member": "e⁻ + TiCpF3 → TiCpF2⁺ + F + 2 e⁻ (X = F)", "ωB97M-V": 13.0, "PBE0-D3(BJ)": 12.9, "r²SCAN-D4": 13.14, "B2GP-PLYP-D3(BJ)": 13.0}, {"member": "e⁻ + TiCpCl3 → TiCpCl2⁺ + Cl + 2 e⁻ (X = Cl)", "ωB97M-V": 11.29, "PBE0-D3(BJ)": 11.28, "r²SCAN-D4": 11.4, "B2GP-PLYP-D3(BJ)": 11.33}, {"member": "e⁻ + TiCpBr3 → TiCpBr2⁺ + Br + 2 e⁻ (X = Br)", "ωB97M-V": 10.48, "PBE0-D3(BJ)": 10.57, "r²SCAN-D4": 10.66, "B2GP-PLYP-D3(BJ)": 10.64}, {"member": "e⁻ + TiCp(NH2)3 → TiCp(NH2)2⁺ + NH2 + 2 e⁻ (X = NH2, amido)", "ωB97M-V": 9.37, "PBE0-D3(BJ)": 9.28, "r²SCAN-D4": 9.31, "B2GP-PLYP-D3(BJ)": 9.36}, {"member": "e⁻ + TiCp(OH)3 → TiCp(OH)2⁺ + OH + 2 e⁻ (X = OH, hydroxo)", "ωB97M-V": 10.69, "PBE0-D3(BJ)": 10.6, "r²SCAN-D4": 10.75, "B2GP-PLYP-D3(BJ)": 10.69}, {"member": "e⁻ + TiCp(OMe)3 → TiCp(OMe)2⁺ + OCH3 + 2 e⁻ (X = OMe, methoxo)", "ωB97M-V": 9.87, "PBE0-D3(BJ)": 9.73, "r²SCAN-D4": 9.84, "B2GP-PLYP-D3(BJ)": 9.88}], "agreement": {"margin": 0.05, "all methods": {"on_each_member's_sign": {"agree": 8, "disagree": 0}, "on_each_pair's_order": {"agree": 26, "disagree": 0, "too_close_to_tell": 2}}, "PBE0-D3(BJ) against ωB97M-V": {"on_each_member's_sign": {"agree": 8, "disagree": 0}, "on_each_pair's_order": {"agree": 27, "disagree": 0, "too_close_to_tell": 1}, "mean_difference": -0.0787, "mean_absolute_difference_as_percent_of_the_mean_size": 1.0, "mean_absolute_difference_in_changes_between_members_as_percent_of_their_mean_size": 5.4}, "r²SCAN-D4 against ωB97M-V": {"on_each_member's_sign": {"agree": 8, "disagree": 0}, "on_each_pair's_order": {"agree": 27, "disagree": 0, "too_close_to_tell": 1}, "mean_difference": 0.0438, "mean_absolute_difference_as_percent_of_the_mean_size": 1.2, "mean_absolute_difference_in_changes_between_members_as_percent_of_their_mean_size": 9.7}, "B2GP-PLYP-D3(BJ) against ωB97M-V": {"on_each_member's_sign": {"agree": 8, "disagree": 0}, "on_each_pair's_order": {"agree": 27, "disagree": 0, "too_close_to_tell": 1}, "mean_difference": 0.0263, "mean_absolute_difference_as_percent_of_the_mean_size": 0.5, "mean_absolute_difference_in_changes_between_members_as_percent_of_their_mean_size": 5.0}}}, {"quantity": "the threshold at 0 K of dissociative attachment, with the electron on what remains, in eV", "methods_and_checks": ["A threshold is the least energy that an electron has to bring for the parts at rest, with no barrier or resonance calculated, and a negative one means that the step gives out energy. Single points in PySCF, in a triple-zeta basis with diffuse functions (quadruple zeta for CCSD(T)), on ωB97X-D3(BJ) structures, with a shared spin–orbit shift and, unless the value is vertical, zero-point energy. A member may never have been made. Each ion has the lowest form that any start reached. Other isomers weren't searched for, and may lie lower. Thresholds of attachment aren't checked against measurements."], "members": [{"member": "e⁻ + TiCpH3 → TiCpH2⁻ + H (X = H)", "ωB97M-V": 1.3, "PBE0-D3(BJ)": 1.29, "r²SCAN-D4": 1.5, "B2GP-PLYP-D3(BJ)": 1.59, "CCSD(T)": 1.65}, {"member": "e⁻ + TiCpMe3 → TiCpMe2⁻ + CH3 (X = Me)", "ωB97M-V": 1.65, "PBE0-D3(BJ)": 1.7, "r²SCAN-D4": 1.78, "B2GP-PLYP-D3(BJ)": 1.97}, {"member": "e⁻ + TiCpF3 → TiCpF2⁻ + F (X = F)", "note": "The singlet of TiCpF2⁻ lies too close to its triplet to be sure of its spin.", "ωB97M-V": 4.57, "PBE0-D3(BJ)": 4.61, "r²SCAN-D4": 5.08, "B2GP-PLYP-D3(BJ)": 4.89}, {"member": "e⁻ + TiCpCl3 → TiCpCl2⁻ + Cl (X = Cl)", "ωB97M-V": 1.84, "PBE0-D3(BJ)": 2.11, "r²SCAN-D4": 2.5, "B2GP-PLYP-D3(BJ)": 2.51}, {"member": "e⁻ + TiCpBr3 → TiCpBr2⁻ + Br (X = Br)", "note": "ωB97M-V lies 0.42 eV outside the other functionals' range for this value, so the main value is unsure. In smaller compounds of transition metals where it did so, CCSD(T) usually lay towards the others.", "ωB97M-V": 0.86, "PBE0-D3(BJ)": 1.28, "r²SCAN-D4": 1.68, "B2GP-PLYP-D3(BJ)": 1.81}, {"member": "e⁻ + TiCp(NH2)3 → TiCp(NH2)2⁻ + NH2 (X = NH2, amido)", "ωB97M-V": 3.0, "PBE0-D3(BJ)": 3.08, "r²SCAN-D4": 3.24, "B2GP-PLYP-D3(BJ)": 3.43}, {"member": "e⁻ + TiCp(OH)3 → TiCp(OH)2⁻ + OH (X = OH, hydroxo)", "note": "The singlet of TiCp(OH)2⁻ lies too close to its triplet to be sure of its spin.", "ωB97M-V": 3.82, "PBE0-D3(BJ)": 3.86, "r²SCAN-D4": 4.18, "B2GP-PLYP-D3(BJ)": 4.2}, {"member": "e⁻ + TiCp(OMe)3 → TiCp(OMe)2⁻ + OCH3 (X = OMe, methoxo)", "note": "The methods disagree on the spin of TiCp(OMe)2⁻: the triplet is lower in PBE0-D3(BJ) and r²SCAN-D4, by up to 0.11 eV. The relaxed TiCp(OMe)2⁻ is taken as the singlet in every method.", "ωB97M-V": 3.39, "PBE0-D3(BJ)": 3.52, "r²SCAN-D4": 3.73, "B2GP-PLYP-D3(BJ)": 3.91}], "agreement": {"margin": 0.05, "all methods": {"on_each_member's_sign": {"agree": 8, "disagree": 0}, "on_each_pair's_order": {"agree": 27, "disagree": 1}}, "PBE0-D3(BJ) against ωB97M-V": {"on_each_member's_sign": {"agree": 8, "disagree": 0}, "on_each_pair's_order": {"agree": 27, "disagree": 0, "too_close_to_tell": 1}, "mean_difference": 0.128, "mean_absolute_difference_as_percent_of_the_mean_size": 5.1, "mean_absolute_difference_in_changes_between_members_as_percent_of_their_mean_size": 9.9}, "r²SCAN-D4 against ωB97M-V": {"on_each_member's_sign": {"agree": 8, "disagree": 0}, "on_each_pair's_order": {"agree": 27, "disagree": 1}, "mean_difference": 0.407, "mean_absolute_difference_as_percent_of_the_mean_size": 16.0, "mean_absolute_difference_in_changes_between_members_as_percent_of_their_mean_size": 17.7}, "B2GP-PLYP-D3(BJ) against ωB97M-V": {"on_each_member's_sign": {"agree": 8, "disagree": 0}, "on_each_pair's_order": {"agree": 27, "disagree": 1}, "mean_difference": 0.485, "mean_absolute_difference_as_percent_of_the_mean_size": 19.0, "mean_absolute_difference_in_changes_between_members_as_percent_of_their_mean_size": 15.6}}}]}